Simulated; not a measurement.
{"formula": "Ba3Lu2O6", "space_group": "I4/mmm", "property": "large polarons", "method": {"name": "r²SCAN, by Fröhlich's model and Feynman's solution of it, from the band masses, the Born charges and the vibrations at Γ", "program": "dft", "known_error": "In our tests on six simple semiconductors and halides, the electrons' coupling lay within 20% of the value that follows from measurements in five (listed by Devreese, arXiv:cond-mat/0004497) and was half of it in CuCl (whose measured phonon we took from memory), and holes, edges of d or f bands and compounds of Pb, Bi or Po weren't tested."}, "notes": ["r²SCAN puts lutetium's filled 4f level too high, which may make the holes too heavy. In our tests on 66 wide-gap oxides of Lu, their conductivity mass in r²SCAN was typically 1.5 times that on HSE06's bands, and in 20 it was over twice that.", "Masses are in electron masses, at the polar phonons' energy from each band edge, and α is the Fröhlich coupling. The model leaves out short-range forces, which can trap a carrier whatever its α.", "Here k is in the reciprocal vectors of the cell that is given.", "The remaining notes are on the crystal's structure and ground state.", "The gap in r²SCAN is typically 20 to 30% too narrow, by our tests."], "values": {"electron_frohlich_coupling": 4.79, "electron_polaron_binding_meV": 233, "electron_polaron_mass_m_e": null, "hole_frohlich_coupling": 6.46, "hole_polaron_binding_meV": null, "hole_polaron_mass_m_e": null, "mean_longitudinal_polar_phonon_meV": 45}, "structure": {"cell": {"a": 4.296, "c": 21.443}, "sites": [["Ba", "2a", 0, 0, 0], ["Ba", "4e", 0, 0, 0.1825], ["Lu", "4e", 0, 0, 0.3982], ["O", "4e", 0, 0, 0.3021], ["O", "8g", 0, 0.5, 0.0838]], "relaxed_in": "r²SCAN", "starting_structure": "a calculated one, made by putting other elements into a structure from the Materials Project or the Crystallography Open Database and relaxing it with the learned potential PET-OMat"}, "ground_state": {"method": "r²SCAN", "program": "dft", "energy_above_hull_meV_per_atom": 16, "magnetic_order": "none"}, "notes_on_the_results": {"notes": ["ε∞ is 3.92 and ε₀ is 22.7, and 1/ε∞ − 1/ε₀, as a mean over directions, is 0.211. The longitudinal polar modes that screen most lie between 17 and 78 meV. One mean stands for them only roughly.", "Electrons, at the zone-boundary point k = (0.5, 0.5, 0): the conductivity mass is 1.2, and α uses ⟨√m⟩² = 1.7. Summed over the polar modes, α is 4.79, and with a mean phonon of 45 meV the length √(ħ/2mω) is 7.1 Å. The polaron is bound by 233 meV, and its mass is 15. With the band's anisotropy, the coupling is taken to add to the polaron's mass as α = 6.89 would in a round band. By direction and band, the masses run from about 0.75 to 38 or more, so one mass stands for them only roughly. The polaron's mass counts as no value, since at so strong a coupling it rises steeply with any error in α, and the carrier may trap itself.", "Holes, at the zone-boundary point k = (0, 0, 1): the conductivity mass is 2.0, and α uses ⟨√m⟩² = 3.0, over 4 bands. Summed over the polar modes, α is 6.46, and with a mean phonon of 45 meV the length √(ħ/2mω) is 5.3 Å. The polaron is bound by 332 meV, and its mass is 220. With the band's anisotropy, the coupling is taken to add to the polaron's mass as α = 9.99 would in a round band. The bands' mixing, which is left out, would make the polaron heavier. By direction and band, the masses run from about 0.53 to 160 or more, so one mass stands for them only roughly. The polaron's binding and mass count as no value, since so strongly coupled a carrier may well trap itself and hop, which a large polaron's model doesn't describe. Another valley at the zone-boundary point k = (0.5, 0.5, 0), 0.13 eV further from the gap, is left out."]}, "run_times": {"this_property": ["r²SCAN DFPT Γ-point phonons, permittivity and Born charges with their ground state (11 atoms, 100 k-points, further k-points of its own for the field's response): 1.7 min on 4 vCPUs (Intel Xeon Platinum 8488C).", "r²SCAN single point with band energies, 4 runs (11 atoms, 64 k-points): from 9 s (bands at 9 k-points) to 15 s (bands at 42 k-points) on 4 vCPUs (AMD EPYC), summing to 47 s.", "Together these used 9.9 vCPU-minutes."]}}